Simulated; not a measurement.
{"formula": "Ni5CuSb2", "space_group": "I4/mmm", "property": "magnetic ground state among collinear orders", "method": {"name": "r²SCAN", "program": "dft", "known_error": "On metals of V to Ni other than oxides and halides in our tests, it told rightly whether a magnet has a net moment or is an antiferromagnet in 82 of 96, made strong magnets' net moments 14% too large on average, and gave moments to 13 of 22 that have no magnetic order. Its competing phases and elements may have used any of our builds. Put on one zero, their energies agreed within 0.13 meV per atom in nine of ten, but about one magnetic run in fifty ended in another state."}, "notes": ["The moments are spins alone, and a site's is that within a sphere whose radius is about 0.4 of its atom's shortest bond.", "A label such as Ni1 counts that element's sites, in the structure's order.", "Moments that are too large can reverse the polarisation's sign, as they do in iron.", "In our tests r²SCAN made most magnetic metals' net moments too large, a few by over half. A weak moment can be several times too large, and even a large one may not be real."], "caution": "Some of these results are doubtful; see the notes after them.", "structure": {"cell": {"a": 5.304, "c": 7.307}, "sites": [["Ni", "2a", 0, 0, 0], ["Ni", "8f", 0.25, 0.25, 0.25], ["Cu", "2b", 0, 0, 0.5], ["Sb", "4c", 0, 0.5, 0]], "relaxed_in": "r²SCAN", "starting_structure": "a calculated one from the Alexandria database"}, "values": {"magnetic_order": "ferromagnetic", "kind_of_order_is_decided_in_this_method": true, "net_moment_μB_per_formula_unit": 1.17, "magnetisation_T": 0.13, "site_moments_μB": {"Ni1": 0.31, "Ni2": 0.22}, "spin_polarisation_at_fermi_level_percent": -25, "list_of_orders": [{"order": "parallel spins (0.4 μB on Ni)", "energy_meV_per_magnetic_atom": 0}, {"order": "no moments", "energy_meV_per_magnetic_atom": 8.2}]}, "ground_state": {"method": "r²SCAN", "program": "dft", "energy_above_hull_meV_per_atom": 81}, "notes_on_the_results": {"notes": ["By their coarse meshes of k-points, the list's energies can be several meV off.", "The polarisation is averaged over about 0.1 eV, and is negative since it favours the minority spin.", "DFT often gives a metal weak moments that the real one lacks, so this one's may not be real.", "This is the lowest state found from 12 collinear starts. The list's distances and energies, per Ni, are from rougher runs with fewer k-points, on the structure relaxed from parallel spins. With the full k-points, and relaxed only where that promised a gain, the best other state lies 4.9 meV per Ni higher.", "Its bands and formation energy have no values with spin–orbit coupling, since the further runs for that didn't find the crystal's magnetic state again."]}}